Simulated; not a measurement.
{"formula": "Ca2LaZn9", "space_group": "R-3m", "property": "orbital make-up of the electronic states", "method": {"name": "r²SCAN, with Löwdin's projections of the states", "program": "our DFT code", "known_error": "In our tests on 61 crystals, our DFT code and VASP agreed within 0.05 eV on a centre and 1 point on a share nine times in ten, but another choice of orbitals often changes a share by 10 to 60% of itself, and typically moves a centre by 0.1 eV, or by 0.3 for an early metal's d and 0.7 for a metal's p."}, "notes": ["Our DFT code projects the states on free atoms' orbitals, made orthogonal by Löwdin's method, and our own script averages over energy, so counts and shares are approximate.", "A shell's centre is the mean energy of the middle 80% of its filled states, over all its element's atoms, and its marks are the means around their 10% and 90% points. Its count includes its share of the bonds, so a formally empty shell has one too.", "In our tests against measurement (in arXiv:1505.05245 and arXiv:2007.11150), r²SCAN put the d states of Zn and Cd 1.6 to 3.2 eV too high.", "Energies are from the Fermi level, and states are counted down to −12 eV, or −17 for La 5d and Zn 3d. A shell may have gaps between its marks, so its centre is a mean and needn't be a level. Weight in a distant band can pull a mark far out, and the centre too.", "Densities of states are of both spins, and are converged to about 5%, except beside narrow peaks and in dips. Those at the Fermi level are averaged over about 0.1 eV, so beside a steep edge they take in its tail.", "The empty d shell of Ca is projected on for the shares, and not for the counts.", "The d shells of Ca and La are wide enough to take in part of the neighbours' states, so their weight in the filled states and at the Fermi level can be too high.", "The f shell of La is empty in the free atom, so its count is mixed in from other states, and its weight in the filled states and at the Fermi level depends much on the projection."], "caution": "Some of these results are doubtful; see the notes after them.", "structure": {"cell": {"a": 5.484, "c": 25.789}, "sites": [["Ca", "6c", 0, 0, 0.1437], ["La", "3a", 0, 0, 0], ["Zn", "3b", 0, 0, 0.5], ["Zn", "6c", 0, 0, 0.335], ["Zn", "18h", 0.164, 0.836, 0.2513]], "relaxed_in": "r²SCAN", "starting_structure": "a calculated one from the Alexandria database"}, "values": {"filled_shells": {"La 5d": {"electrons_per_atom": 3.2, "centre_eV": -2.2, "lower_mark_eV": -6.6, "upper_mark_eV": -0.4}, "La 4f": {"electrons_per_atom": 0.2, "centre_eV": -1.33, "lower_mark_eV": -5.3, "upper_mark_eV": -0.2}, "Zn 3d": {"electrons_per_atom": 10.0, "centre_eV": -7.49, "lower_mark_eV": -8.0, "upper_mark_eV": -7.0}}, "states_at_the_fermi_level_per_eV_per_atom": 0.42, "mean_states_per_eV_per_atom_in_ranges_from_the_fermi_level": {"−1.5 to 0 eV": 0.43, "−0.3 to 0 eV": 0.4, "0 to 0.3 eV": 0.44, "0 to 1.5 eV": 0.44}, "shares_at_the_fermi_level_percent": {"Ca 3d": 25, "La 5d": 18, "La 4f": 3, "Zn 3d": 2, "the rest": 53}, "states_at_the_fermi_level_per_eV_per_atom_of_its_element": {"Ca 3d": 0.63, "La 5d": 0.93, "La 4f": 0.13, "Zn 3d": 0.008}}, "ground_state": {"method": "r²SCAN", "program": "our DFT code", "energy_above_hull_meV_per_atom": 18, "magnetic_order": "none"}, "notes_on_the_results": {"notes": ["Within 1.5 eV of the Fermi level the density of states, per eV and atom and averaged over about 0.1 eV, is highest (0.65) at +0.95 eV. It stays above half of that from −1.68 to +1.28 eV, which reaches beyond those 1.5 eV. Within 1.5 eV of the Fermi level it is lowest (0.30) at +1.35 eV.", "The rest of the states lies in shells that aren't named, such as most elements' outer s, or in no orbital, as between the atoms. At the Fermi level it is so large that the named shells are a poor description. Most metals' empty p shells aren't projected on, so their neighbours' counts and shares take in part of that weight."]}, "run_times": {"this_property": ["Our DFT code, r²SCAN single point with density of states, 2 runs (12 atoms, 8×8×8 k-mesh, 14×14×14 k-mesh for the density of states): 35 to 36 s each on 16 vCPUs (AMD EPYC).", "Of these, the runs added for the analysis of the shells (methods run: r²SCAN) used 9.6 vCPU-minutes.", "Of these, the runs added for the analysis of the Fermi level (methods run: r²SCAN) used 9.3 vCPU-minutes.", "A calculation may also rest on runs that weren't added for it."]}}